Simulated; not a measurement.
{"formula": "Cr2B3", "space_group": "Cmcm", "property": "altermagnetism and spin splitting", "method": {"name": "r²SCAN", "program": "dft", "known_error": "Its classing of a given order agreed with a second analysis for all 137 antiferromagnets in our tests, so it is as sure as the calculated order and structure."}, "notes": ["The remaining notes are on the crystal's structure and ground state.", "r²SCAN puts the magnetic metals Cr, Fe and Co too low in energy beside many of their compounds, so one that has been made can seem unstable, most of all where that element is among its competing phases.", "r²SCAN can give a metal moments that are too large, or that the real one lacks, and can choose the wrong order."], "caution": "The crystal's structure or ground state is in some doubt; see the notes after the results.", "values": {"is_altermagnet": false, "largest_spin_moment_within_a_sphere_μB": 1.69}, "structure": {"cell": {"a": 3.011, "b": 18.015, "c": 2.935}, "sites": [["Cr", "4c", 0, 0.0731, 0.25], ["Cr", "4c", 0, 0.7964, 0.25], ["B", "4c", 0, 0.3813, 0.25], ["B", "4c", 0, 0.4762, 0.25], ["B", "4c", 0, 0.6722, 0.25]], "relaxed_in": "r²SCAN", "starting_structure": "a measured one from the Crystallography Open Database"}, "ground_state": {"method": "r²SCAN", "program": "dft", "energy_above_hull_meV_per_atom": 12, "magnetic_order": "antiferromagnetic"}, "notes_on_the_results": {"notes": ["In the calculated order, spins are opposed in half of the Cr2–Cr2 pairs at 2.69 Å and in half of the Cr1–Cr2 pairs at 2.77 Å. An element's sites are numbered as they come in the structure. The real crystal's pattern can be another.", "It isn't an altermagnet, since a translation takes one spin's atoms to the other's, which makes the two spins' bands the same at every k-point. None of the orders that were searched is one.", "The remaining notes are on the crystal's structure and ground state.", "In its magnetic order, a distortion strains the crystal by up to 0.2% and shifts atoms by up to 0.01 Å, which is averaged out in the structure that is given."]}}